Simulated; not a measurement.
{"formula": "EuRhF6", "space_group": "Fm-3m", "property": "band gap", "method": {"name": "HSE06, without phonons or spin–orbit coupling", "program": "dft", "known_error": "We have no test on trivalent europium, whose empty 4f level may set the gap, and in our tests on three chalcogenides of divalent europium, whose gaps start from 4f levels, HSE06 was 1 to 1.5 eV narrower than the measured gap."}, "notes": ["The least direct gap is taken within one spin.", "HSE06 with spin–orbit coupling isn't set up here for magnets.", "Spin–orbit coupling, which is left out, splits a partly filled f shell, and may change this gap markedly.", "The remaining notes are on the crystal's structure and ground state.", "r²SCAN puts Eu's filled 4f levels too high, which narrows the gap of a compound of divalent Eu or closes it, and its volume can be 5% too small. It also binds trivalent Eu too weakly, by about 0.6 eV for each Eu atom beyond its usual error, in our test against measurement.", "r²SCAN can choose the wrong magnetic order, or give one to a crystal that really has none."], "caution": "The crystal's structure or ground state is in some doubt; see the notes after the results.", "structure": {"cell": {"a": 8.407}, "sites": [["Eu", "4a", 0, 0, 0], ["Rh", "4b", 0.5, 0.5, 0.5], ["F", "24e", 0.2669, 0, 0]], "relaxed_in": "r²SCAN", "starting_structure": "a calculated one from the Alexandria database"}, "values": {"band_gap_eV": 2.27, "gap_type": "indirect", "valence_top_at": "X", "conduction_bottom_at": "L", "least_direct_gap_eV": 2.34, "least_direct_gap_at": "W", "band_gap_with_spin_orbit_eV": null}, "ground_state": {"method": "r²SCAN", "program": "dft", "energy_above_hull_meV_per_atom": 77, "band_gap_eV": 0.12, "magnetic_order": "ferromagnetic"}, "notes_on_the_results": {"notes": ["Both edges belong to the majority spin.", "The remaining notes are on the crystal's structure and ground state.", "Another structure of this formula, one built by analogy with a form of CaRhF₆, in space group R-3, lies 19 meV per atom below the crystal.", "Its Eu has a moment of about 6 μB, which marks it as trivalent, or nearly so. The real trivalent ion has no moment in its ground state, since its orbital moment, which is left out here, cancels its spin. r²SCAN also puts its one empty majority-spin 4f level at or just above the Fermi level, which closes any real gap or makes it far too narrow.", "A distortion to a lower symmetry strains the crystal by up to 0.5%, which is averaged out in the structure that is given."]}, "run_times": {"this_property": ["HSE06 single point with band energies (8 atoms, 4×4×4 k-mesh, bands at 2 k-points, spin-polarised): 37 s on 16 vCPUs (Intel Xeon)."]}}